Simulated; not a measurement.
{"formula": "Ti2FePd", "space_group": "P4/mmm", "property": "optical response and colour of a metal", "method": {"name": "r²SCAN", "program": "dft", "known_error": "In our tests on 21 metals, its reflectance near 633 nm missed the measured one by 4 percentage points in the median, but by 19 to 28 in copper, TiN and AuAl₂, and in an earlier test by 38 in VN."}, "notes": ["The spectrum is that of independent particles, without local fields or spin–orbit coupling. The free electrons' damping isn't calculated, but taken as 0.1 eV. The transitions between bands are smeared by 0.1 eV, and their lifetimes, which would smooth peaks and dips, are left out.", "A reflectance is a flat surface's at normal incidence, and the colour is that of its mirror reflection in daylight. They and ε are means over polarisations. The film is free-standing and has that mean ε, and the sunlight is AM1.5G. The sphere is far smaller than the wavelength, and a value for a range is a mean over photon energy. The dip is the lowest clear local minimum from 390 to 750 nm, and its place is only rough.", "These are the figures of the magnetic order that is given, and can change much with that order. The plasma energy and colour can be far off if the moments are false.", "The lowest plasmon is taken as the first energy at which ε₁ rises through zero with an ε₂ under 2, or under 5 if that zero is sharp. The strongest peak of energy loss can lie far higher. Over 8 eV ε₁ often grazes zero, so the plasmon can be many eV wide, and another zero could have counted. Its energy hasn't been tested against measurement.", "The remaining notes are on the crystal's structure and ground state.", "r²SCAN can give a metal moments that are too large, or that the real one lacks, and can choose the wrong order."], "caution": "The crystal's structure or ground state is in some doubt; see the notes after the results.", "structure": {"cell": {"a": 3.027, "c": 6.366}, "sites": [["Ti", "2g", 0, 0, 0.2278], ["Fe", "1c", 0.5, 0.5, 0], ["Pd", "1d", 0.5, 0.5, 0.5]], "relaxed_in": "r²SCAN", "starting_structure": "a calculated one from the Alexandria database"}, "values": {"unscreened_plasma_energy_of_free_electrons_eV": 4.2, "least_unscreened_plasma_energy_over_polarisations_eV": 2.56, "polarisation_of_plasmon_and_onset": "across c", "lowest_plasmon_eV": 12.18, "interband_onset_eV": null, "reflectance_percent": {"450 nm": 47, "550 nm": 49, "633 nm": 52, "650 nm": 52}, "permittivity_at_633_nm": {"ε1": 0.18, "ε2": 19}, "dip_in_reflectance": {"wavelength_nm": 450, "reflectance_percent": 47}, "interband_ε2": {"0.5 eV": 90, "0.75 eV": 60, "1 eV": 40, "1.25 eV": 26, "1.5 eV": 18, "2 eV": 18, "3 eV": 17, "5 eV": 12}, "colour_CIELAB": {"L*": 76, "a*": 2, "b*": 2, "C*": 3}, "sunlight_absorbed_by_an_opaque_piece_percent": 41, "daylight_through_a_10_nm_film_percent": 26, "width_of_hyperbolic_range_eV": 0.0, "absorption_of_a_small_sphere_in_water_um2_per_um3": {"400 to 700 nm": 14, "700 to 1350 nm": 6.1}, "mean_interband_ε2_from_800_to_2500_nm": 43}, "ground_state": {"method": "r²SCAN", "program": "dft", "energy_above_hull_meV_per_atom": 0, "magnetic_order": "antiferromagnetic"}, "notes_on_the_results": {"notes": ["The free electrons' plasma energy is 4.20 eV (4.8 across c and 2.6 along c). The plasmon is given for light polarised across c, where the crystal conducts best. That polarisation's ε₁ first rises through zero at 1.77 eV, but with an ε₂ of 16 that is too damped to count as a plasmon. The lowest zero that is sharp, or has little loss, is the plasmon at 12.18 eV.", "For light polarised across c, the ε₂ of the transitions between bands is already over 1 at 0.3 eV, the lowest energy that is looked at, so no onset is given. A clear window, in which it stays under 1 just above the plasmon, is looked for only where the plasmon lies under 5 eV.", "At 633 nm, by axis, ε is 1.7 + 18i across c and −2.9 + 21i along c. Depending on the polarisation, it reflects 50% across c and 57% along c, a contrast of 7 points.", "The absorption of a small sphere of it in water has no strong, clear peak between 0.5 and 5 eV, but rises to 43 μm² per μm³ by 5 eV. The sphere's plasmon needs ε₁ near −3.5 and a small ε₂.", "From 0.3 eV, the lowest energy that is looked at, to 0.73 eV, ε₁ is negative for one polarisation and positive for another, and that is the widest of several such stretches. But to count as hyperbolic it has to be larger in size than ε₂ in both, and no such range is 0.05 eV wide. Within that stretch it comes nearest at 0.40 eV, where ε is −121 + 139i across c and 41 + 107i along c.", "The remaining notes are on the crystal's structure and ground state.", "Against the structure on which the magnetic orders were first compared, the lowest one's relaxation strains the crystal by up to 2.7%."]}, "run_times": {"this_property": ["r²SCAN single point with independent-particle optics (8 atoms, 1,800 k-points, 900-point k-mesh for the optics, 137 bands, k·p interpolation between the k-points, spin-polarised): 97 s on 16 vCPUs (AMD EPYC)."]}}